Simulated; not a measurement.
{"formula": "Ba5In2As6", "space_group": "Pbam", "property": "spin–orbit splittings at the band edges", "method": {"name": "r²SCAN with spin–orbit coupling", "program": "dft", "known_error": "In our tests on 11 semiconductors with no atom heavier than tellurium, r²SCAN's split-off energies were typically 5% under the measured ones (in Carrier and Wei, arXiv:cond-mat/0403409), while its gaps are usually too narrow, and its spin splittings have had only one test against measurement (Sakano et al., arXiv:1205.3005)."}, "notes": ["The bands, and so the gap, were made self-consistent with spin–orbit coupling, with no atom moved.", "The crystal has an inversion, which with time reversal keeps every level twofold, so no band's spins are split.", "Coordinates of k are in the reciprocal axes of the conventional cell."], "caution": "The crystal's structure or ground state is in some doubt; see the notes after the results.", "values": {"r²SCAN_gap_without_the_coupling_eV": 0.28, "r²SCAN_gap_with_the_coupling_eV": 0.27, "valence_top_at": "near k = (0, 0.42, 0)", "conduction_bottom_at": "near k = (0, 0.38, 0)", "valence_spin_splitting_meV": 0, "valence_spin_splitting_coefficient_α_eV_Å": 0, "conduction_spin_splitting_meV": 0, "conduction_spin_splitting_coefficient_α_eV_Å": 0}, "structure": {"cell": {"a": 12.726, "b": 14.512, "c": 4.514}, "sites": [["Ba", "2a", 0, 0, 0], ["Ba", "4g", 0.084, 0.2558, 0], ["Ba", "4g", 0.1748, 0.5134, 0], ["In", "4h", 0.1755, 0.7123, 0.5], ["As", "4g", 0.1624, 0.8146, 0], ["As", "4h", 0.0107, 0.4143, 0.5], ["As", "4h", 0.1575, 0.1012, 0.5]], "relaxed_in": "r²SCAN+rVV10", "starting_structure": "a calculated one from the Alexandria database"}, "ground_state": {"method": "r²SCAN+rVV10", "program": "dft", "energy_above_hull_meV_per_atom": 4, "magnetic_order": "none"}, "notes_on_the_results": {"notes": ["Without the coupling, neither edge is a threefold level that lies clear of the other bands, so no split-off energy is given.", "The remaining notes are on the crystal's structure and ground state.", "In r²SCAN+rVV10, a gap as narrow as this crystal's is often half the real one, or less."]}, "run_times": {"this_property": ["r²SCAN single point (26 atoms, 12 k-points): 43 s on 4 vCPUs (AMD EPYC).", "r²SCAN single point (26 atoms, 60 k-points): 31 s on 16 vCPUs (AMD EPYC).", "r²SCAN single point with band energies, 4 runs (26 atoms, 32 k-points): from 18 s (bands at 14 k-points) to 61 s (bands at 66 k-points) on 16 vCPUs, summing to 2.5 min.", "r²SCAN+SOC single point with band energies (26 atoms, 20 k-points, with a search for the band edges): 72 min on 16 vCPUs (AMD EPYC).", "Together these used 20 vCPU-hours."]}}